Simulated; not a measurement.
{"formula": "CeTe", "space_group": "Pm-3m", "property": "orbital make-up of the electronic states", "method": {"name": "r²SCAN+rVV10, with Löwdin's projections of the states", "program": "our DFT code", "known_error": "In our tests on 61 crystals, our DFT code and VASP agreed within 0.05 eV on a centre and 1 point on a share nine times in ten, but another choice of orbitals often changes a share by 10 to 60% of itself, and typically moves a centre by 0.1 eV, or by 0.3 for an early metal's d and 0.7 for a metal's p."}, "notes": ["Our DFT code projects the states on free atoms' orbitals, made orthogonal by Löwdin's method, and our own script averages over energy, so counts and shares are approximate.", "A shell's centre is the mean energy of the middle 80% of its filled states, over all its element's atoms, and its marks are the means around their 10% and 90% points. Its count includes its share of the bonds, so a formally empty shell has one too.", "Energies are from the Fermi level, and states are counted down to −12 eV, or −17 for Ce 5d, Te 5s and Te 5p. A shell may have gaps between its marks, so its centre is a mean and needn't be a level. Weight in a distant band can pull a mark far out, and the centre too.", "Densities of states are of both spins, and are converged to about 5%, except beside narrow peaks and in dips. Those at the Fermi level are averaged over about 0.1 eV, so beside a steep edge they take in its tail.", "The rest of the states lies in shells that aren't named, such as most elements' outer s, or in no orbital, as between the atoms. Most metals' empty p shells aren't projected on, so their neighbours' counts and shares take in part of that weight.", "The d shell of Ce is wide enough to take in part of the neighbours' states, so its weight in the filled states and at the Fermi level can be too high.", "These states are calculated without spin–orbit coupling, which would split Ce 4f and Te 5p.", "The remaining notes are on the crystal's structure and ground state.", "r²SCAN leaves the 4f electron of trivalent Ce at the Fermi level, which can make an insulator a metal. A partly filled 4f shell has several states in r²SCAN, and a calculation can end in one that is up to 0.1 eV per atom above the lowest.", "r²SCAN+rVV10 can give a metal moments that are too large, or that the real one lacks, and can choose the wrong order."], "caution": "The crystal's structure or ground state is in some doubt; see the notes after the results.", "structure": {"cell": {"a": 3.893}, "sites": [["Ce", "1a", 0, 0, 0], ["Te", "1b", 0.5, 0.5, 0.5]], "relaxed_in": "r²SCAN+rVV10", "starting_structure": "a calculated one from the Open Quantum Materials Database"}, "values": {"filled_shells": {"Ce 5d": {"electrons_per_atom": 2.2, "centre_eV": null, "lower_mark_eV": null, "upper_mark_eV": -0.5}, "Ce 4f": {"electrons_per_atom": 1.2, "centre_eV": -0.81, "lower_mark_eV": -2.1, "upper_mark_eV": -0.3}, "Te 5s": {"electrons_per_atom": 1.6, "centre_eV": -11.93, "lower_mark_eV": -12.3, "upper_mark_eV": -11.0}, "Te 5p": {"electrons_per_atom": 4.4, "centre_eV": -3.61, "lower_mark_eV": -5.0, "upper_mark_eV": -2.2}}, "states_at_the_fermi_level_per_eV_per_atom": 0.7, "mean_states_per_eV_per_atom_in_ranges_from_the_fermi_level": {"−1.5 to 0 eV": 0.66, "−0.3 to 0 eV": 0.42, "0 to 0.3 eV": 2.3, "0 to 1.5 eV": 3.98}, "shares_at_the_fermi_level_percent": {"Ce 4f": 63, "Ce 5d": 30, "Te 5p": 2, "the rest": 5}, "states_at_the_fermi_level_per_eV_per_atom_of_its_element": {"Ce 5d": 0.42, "Ce 4f": 0.88, "Te 5s": 0.001, "Te 5p": 0.033}}, "ground_state": {"method": "r²SCAN+rVV10", "program": "our DFT code", "energy_above_hull_meV_per_atom": 94, "magnetic_order": "ferromagnetic", "kind_of_order_is_decided_in_this_method": false}, "notes_on_the_results": {"notes": ["Part of Ce 5d lies far down, among the s bands, which pull its lower mark down to −8.3 eV, and can pull its centre too, which comes out at −2.78 eV, so neither is given as a value.", "Within 1.5 eV of the Fermi level the density of states, per eV and atom and averaged over about 0.1 eV, is highest (8.48) at +1.35 eV. Within 1.5 eV of the Fermi level it is lowest (0.12) at the lower end of that range.", "The remaining notes are on the crystal's structure and ground state.", "The crystal lies 94 meV per atom above another structure of this formula, a measured one (COD 9008617) in space group Fm-3m.", "The magnetic order is undecided, since the states that were compared may fill their orbitals differently."]}, "run_times": {"this_property": ["Our DFT code, r²SCAN+rVV10 single point with density of states (2 atoms, 9×9×9 k-mesh, 17×17×17 k-mesh for the density of states, spin-polarised): 75 s on 4 vCPUs (Intel Xeon)."]}}